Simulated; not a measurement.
{"formula": "RhPt6Al", "space_group": "P4/mmm", "property": "electric field gradients and quadrupole couplings", "method": {"name": "r²SCAN", "program": "dft", "known_error": "These runs use the DFT code's usual PAW data, as the ground state did."}, "notes": ["The gradients are for atoms at rest. Vzz is the tensor's principal value of largest size. A coupling is the size of eQVzz/h, for the isotope's tabulated quadrupole moment Q (Stone, IAEA, INDC(NDS)-0833, 2021). A site's number counts its element's sites in the structure's order.", "Spin–orbit coupling is left out, which can move the gradients at and beside Pt. In our tests it moved some heavy elements' by next to nothing, and Bi's in Bi₂Se₃ by over half.", "The gradients are those of the magnetic state, whose order, uneven filling of the orbitals or slight distortion can give a site a gradient or an asymmetry that the structure's symmetry forbids. Where it makes a site's atoms differ, the largest is given. An NQR line leaves out the hyperfine field of that order, which would split it.", "The remaining notes are on the crystal's structure and ground state.", "The magnetic orders were compared without spin–orbit coupling, which is strong on Rh, and can change which is lowest.", "r²SCAN can give a metal moments that are too large, or that the real one lacks, and can choose the wrong order."], "caution": "Some of these results are doubtful; see the notes after them.", "values": {"sites": {"Rh": {"Vzz_1e21_V_per_m2": 1.69, "asymmetry": 0.0}, "Pt1": {"Vzz_1e21_V_per_m2": 0.9, "asymmetry": 0.0, "Vzz_axis": "along c"}, "Pt2": {"Vzz_1e21_V_per_m2": -10.0, "asymmetry": 0.0, "Vzz_axis": "along c"}, "Pt3": {"Vzz_1e21_V_per_m2": -5.15, "asymmetry": 0.36, "Vzz_axis": "at right angles to c"}, "Al": {"Vzz_1e21_V_per_m2": -0.46, "asymmetry": 0.0, "isotope": "27Al", "quadrupole_coupling_size_MHz": 1.62, "highest_NQR_line_MHz": 0.487}}}, "structure": {"cell": {"a": 3.908, "c": 7.802}, "sites": [["Rh", "1a", 0, 0, 0], ["Pt", "1c", 0.5, 0.5, 0], ["Pt", "1d", 0.5, 0.5, 0.5], ["Pt", "4i", 0, 0.5, 0.2536], ["Al", "1b", 0, 0, 0.5]], "relaxed_in": "r²SCAN", "starting_structure": "a calculated one from the Alexandria database"}, "ground_state": {"method": "r²SCAN", "program": "dft", "energy_above_hull_meV_per_atom": 38, "magnetic_order": "ferromagnetic", "kind_of_order_is_decided_in_this_method": false}, "notes_on_the_results": {"notes": ["By Löwdin's projections in the DFT code, Pt1's d orbitals hold 8.94 electrons, and dxy + dx²−y² − (dxz + dyz)/2 − dz² is +0.01, with z along the axis of Vzz; Pt2's d orbitals hold 8.97 electrons, and dxy + dx²−y² − (dxz + dyz)/2 − dz² is +0.06, with z along the axis of Vzz; Pt3's d orbitals hold 8.96 electrons, and dxy + dx²−y² − (dxz + dyz)/2 − dz² is +0.04, with z along the axis of Vzz. These counts move charge from anions to cations, so they compare only between sites with like neighbours, and to about 0.03 electron. A positive imbalance makes Vzz more positive, but uneven p orbitals, which aren't counted, often outweigh it.", "The gradient at Pt1, Pt2 and Pt3 is what is left of large parts that cancel.", "At Rh and Al, a coarser mesh of k-points may change the gradient by up to a quarter, or by 0.04 × 10²¹ V/m² where it is small.", "We haven't compared a gradient at Pt1, Pt2 and Pt3 with measurement, so the known error doesn't cover it.", "The remaining notes are on the crystal's structure and ground state.", "The magnetic order is undecided, since the lowest states are too close to rank with confidence."]}, "run_times": {"this_property": ["r²SCAN single point with electric field gradients (8 atoms, 3,150 k-points, spin-polarised): 30 s on 16 vCPUs (Intel Xeon).", "r²SCAN single point with electric field gradients on a coarser k-mesh as a check (8 atoms, 1,536 k-points, spin-polarised): 2.4 min on 4 vCPUs (Intel Xeon).", "r²SCAN single point (8 atoms, 800 k-points, spin-polarised): 83 s on 4 vCPUs (AMD EPYC).", "Together these used 23 vCPU-minutes."]}}